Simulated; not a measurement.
{"formula": "MgAu2", "space_group": "Cmcm", "property": "surface energy and work function", "of": {"face": "(0 1 0)", "terminations": ["half a plane of Au, with Au at 0.08 Å beneath it as cut", "half a plane of Au, with Mg at 1.96 Å beneath it as cut"]}, "method": {"name": "r²SCAN on a slab", "program": "dft", "known_error": "In our r²SCAN tests, work functions were 0.2 eV too low on average and up to 0.7 (37 faces of 16 crystals), and five elements' mean surface energies within 21% of measurement; compounds' are untested."}, "notes": ["The surface stress is rough: in our test on one face of a metal, it went from 0.8 to 1.9 N/m with the mesh and the thickness.", "The cut leaves half of one plane on each side, and a face that ends in a whole plane can have very different values.", "The cut breaks 36.9 Au–Au (2.86 to 3.10 Å) and 24.6 Mg–Au (2.82 to 2.86 Å) bonds per nm², for the two new faces together.", "The slab's two sides differ, so its energy and stress are their means, and any pair of numbers is in the order of the terminations.", "The slab is bare and stoichiometric. A learned potential (PET-OMat) chose its cut and starting positions, from which r²SCAN relaxed it, with its middle held. A reconstruction may have been missed, and no other thickness was tried.", "The values leave out spin–orbit coupling."], "caution": "The crystal's structure or ground state is in some doubt; see the notes after the results.", "structure": {"cell": {"a": 3.897, "b": 12.834, "c": 4.171}, "sites": [["Mg", "4c", 0, 0.094, 0.25], ["Au", "4c", 0, 0.4255, 0.25], ["Au", "4c", 0, 0.7533, 0.25]], "relaxed_in": "r²SCAN", "starting_structure": "a calculated one from the Alexandria database", "slab": {"atoms": 24, "thickness_A": 12.8, "surface_cell": {"a": 5.71, "b": 5.71, "gamma": 86.1}}}, "values": {"mean_surface_energy_J_per_m2": 1.13, "work_function_eV": [4.52, 4.21], "mean_tensile_surface_stress_averaged_over_directions_N_per_m": 0.9, "outer_atoms_move_out_from_slab_middle_A": [{"Au": -0.2}, {"Au": -0.37}]}, "ground_state": {"method": "r²SCAN", "program": "dft", "energy_above_hull_meV_per_atom": 4, "magnetic_order": "none"}, "notes_on_the_results": {"notes": ["Another cut of this face gives 1.06 J/m², as the mean of its two sides.", "The remaining notes are on the crystal's structure and ground state.", "The crystal's relaxation moved far from the starting structure."]}, "run_times": {"this_property": ["The learned potential PET-OMat, first guess at the structure, which DFT may not use (6 atoms): 8 s on 4 vCPUs (AMD EPYC).", "The learned potential PET-OMat, screening and relaxations of candidate slabs, 3 runs (at most 112 atoms): from 34 s (1 face) to 3.9 min (13 faces) on 16 vCPUs, summing to 5.2 min.", "r²SCAN relaxation in a fixed cell, 4 runs (cell with vacuum): from 8 s (12 atoms, 90 k-points, 4 steps) to 1.7 min (30 atoms, 35 k-points, 6 steps) on 16 vCPUs, summing to 3.1 min.", "r²SCAN single point, 7 runs: from 13 s (12 atoms, 1,100 k-points) to 1.8 min (30 atoms, 70 k-points, cell with vacuum) on 16 vCPUs, summing to 4.6 min.", "r²SCAN single point (12 atoms, 182 k-points, cell with vacuum): 54 s on 4 vCPUs (Intel Xeon).", "Together these used 3.5 vCPU-hours.", "These runs were for 4 cuts of its faces together."]}}